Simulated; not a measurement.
{"material": "amorphous Sn₇₂Ga₂₈ oxide", "nominal_atomic_percent": {"Ga": 9.79, "O": 65.03, "Sn": 25.17}, "how_its_cells_were_made": "The learned potential PET-MAD-S 1.6 cooled 6 melts of about 102 atoms (starting temperature 3200 to 3600 K) at 71 to 78 K/ps, with its pressure corrected to DFT's, to 45% of their starting temperature, and then to 300 K in a few ps. VASP, in r²SCAN+rVV10 without spin, then relaxed each glass's atoms and volume at 0 K. Springs kept the hot anions from pairing. So fast a quench leaves more disorder than a real glass has, and the composition may really crystallise or unmix.", "cells": 6, "density": {"method": "The volume that VASP's r²SCAN+rVV10 gave after the learned potential's quench.", "known_error": "It was 4% from the measured density (root mean square) in 45 oxide glasses and dense films.", "g_per_cm3": 6.28}, "thermal_conductivity": {"method": "Calculated by the harmonic theory of Allen and Feldman, in r²SCAN+rVV10 without spin, by our plane-wave PAW DFT code. That relaxed each cell's atoms again at its volume, to 0.003 eV/Å, and found its force constants by perturbation theory, at 500 eV and Γ. They were interpolated to 4×4×4 wavevectors, with the long-ranged forces of the Born charges. A mode's diffusivity sums its couplings to the others by the heat flux, and we gave that sum's delta function a Gaussian's standard deviation of 1.1 meV, which is four spacings of the lower half of the modes. The modes have Bose–Einstein statistics, and the structure is frozen at every temperature. Anharmonicity, the long free paths of sound waves, any electrons' heat and a film's interfaces are left out.", "known_error": "It usually reads low, and it failed its check on films. For about 55 bulk oxide glasses at room temperature, it gave a median 0.8 of the measured value, and 0.65 to 1.1 for eight in ten. About a quarter of those were measured as diffusivities, which we multiplied by our own heat capacities. For 19 oxide and nitride films the median was 0.8 too, but that range was 0.5 to 1.6, and it predicted the changes between one laboratory's films no better than assuming none. In–Zn and In–Ga–Zn oxides read 0.45 to 0.75, and no oxide of Hf or Zr could be checked. Other temperatures are nearly unchecked, and the cold values can be much lower still, as Si₃N₄'s was at 100 K.", "numerical_tests": "In tests on three to fourteen oxide cells each, other k-points, a higher cutoff or HSE06 moved the value at 300 K by under 2%. Twice the atoms moved Al₂O₃'s by 2%, and SiO₂'s by −1 ± 8%. VASP's force constants, with our own sum, agreed within 3% in two cells.", "cautions": ["Some of these results are doubtful; see the notes after them."], "at_300_k_w_per_m_k": 0.84, "its_standard_error_over_the_cells": 0.02, "by_cell_at_300_k_w_per_m_k": {"1": 0.808, "2": 0.811, "3": 0.797, "4": 0.897, "5": 0.855, "6": 0.871}, "thermal_diffusivity_at_300_k_mm2_per_s": 0.338, "by_temperature_w_per_m_k": {"100 K": 0.448, "150 K": 0.603, "200 K": 0.711, "250 K": 0.787, "300 K": 0.84, "400 K": 0.906, "500 K": 0.942, "600 K": 0.964}, "notes_on_the_results": {"cautions": ["In cell 4, some interpolated modes away from Γ are imaginary, and are left out."]}}, "minimum_thermal_conductivity": {"method": "Cahill and Pohl's formula, for comparison, with the speeds of sound from Voigt's averages of VASP's r²SCAN+rVV10 elastic constants. For those a learned potential proposed how the ions follow a strain.", "known_error": "For about 75 oxides and nitrides, the value at 300 K was a median 1.0 times the measured one, and 0.7 to 1.6 for eight in ten. Such cells' Young's moduli average about a fifth under the measured ones, so the speeds are probably a tenth low.", "longitudinal_and_transverse_speeds_km_per_s": [5.44, 2.76], "at_300_k_w_per_m_k": 0.99, "at_high_temperature_w_per_m_k": 1.1}, "thermodynamics": {"method": "Our harmonic sums over the same r²SCAN+rVV10 modes of our DFT code, at constant volume.", "known_error": "They weren't checked against measurements. They leave out anharmonicity, expansion, the glass transition and the configurational entropy.", "heat_capacity_j_per_g_k": {"100 K": 0.162, "150 K": 0.245, "200 K": 0.31, "250 K": 0.359, "300 K": 0.396, "400 K": 0.443, "500 K": 0.47, "600 K": 0.487}, "vibrational_entropy_at_300_k_j_per_k_and_mole_of_atoms": 19.3, "zero_point_energy_mev_per_atom": 69.7}, "vibrations": {"method": "Our sums over the same harmonic r²SCAN+rVV10 modes and Allen–Feldman diffusivities of our DFT code, with the cells pooled. A participation ratio is 1 where all atoms share a mode's energy equally.", "known_error": "They weren't checked against measurements. In four cells of various glasses, VASP's wavenumbers agreed within about 5 cm⁻¹ (root mean square). So small a cell describes the lowest band poorly, and overstates a localised mode's participation ratio.", "columns": ["per cent of the modes", "their mean diffusivity in mm²/s", "per cent of the conductivity at 300 K", "their mean participation ratio at Γ", "per cent of the infrared intensity at Γ, by the Born charges of every cell"], "by_wavenumber_per_cm": {"0 to 50": [1.2, 1.197, 5.6, 0.13, 0.2], "50 to 100": [6.6, 0.559, 14.4, 0.28, 0.8], "100 to 150": [9.8, 0.454, 17.0, 0.32, 1.7], "150 to 200": [9.5, 0.415, 14.7, 0.37, 3.5], "200 to 250": [9.5, 0.346, 11.8, 0.4, 6.3], "250 to 300": [8.9, 0.283, 8.6, 0.41, 8.8], "300 to 350": [6.9, 0.233, 5.2, 0.37, 8.8], "350 to 400": [5.1, 0.197, 3.0, 0.28, 7.7], "400 to 450": [5.4, 0.218, 3.3, 0.25, 10.0], "450 to 500": [6.0, 0.254, 4.0, 0.27, 11.8], "500 to 550": [6.2, 0.255, 3.8, 0.27, 12.3], "550 to 600": [5.7, 0.245, 3.0, 0.25, 9.5], "600 to 650": [5.2, 0.238, 2.4, 0.23, 6.6], "650 to 700": [5.2, 0.198, 1.8, 0.21, 5.5], "700 to 750": [3.9, 0.146, 0.9, 0.13, 2.8], "750 to 800": [3.2, 0.08, 0.4, 0.08, 1.9], "800 to 850": [1.3, 0.031, 0.1, 0.03, 0.9], "850 to 900": [0.5, 0.019, 0.0, 0.02, 0.7], "900 to 950": [0.1, 0.015, 0.0, 0.01, 0.2]}}, "dielectric_response": {"method": "Perturbation theory in r²SCAN+rVV10 by our DFT code, on a shifted 2×2×2 mesh, with the ions' part from the harmonic modes at Γ. One soft mode can dominate that part in a cell, so these are medians over every cell.", "known_error": "These weren't themselves checked against measurements. In 356 oxide cells both constants were a median 2% above those of a method in VASP, whose static constant erred by about 25% against measured oxides. That one was 1.6 to 1.8 times too high for five of nine films with much La or Zr, and only 0.4 to 0.6 of the four highest measured constants, those of Nb₂O₅, SrTa₂O₆, LaLuO₃ and a bismuth borate.", "electronic_dielectric_constant": 4.17, "static_dielectric_constant": 14.7, "mean_born_charges_e": {"Ga": 3.11, "O": -2.06, "Sn": 4.11}}, "run_times": ["r²SCAN+rVV10 relaxation, perturbation theory with a field and Allen–Feldman sums in our DFT code, 6 runs (100 to 103 atoms): 597 to 780 s each on 16 vCPUs (AMD EPYC, Intel Xeon)."]}